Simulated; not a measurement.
{"series": "Loss of F from MnFₙ as a radical, in the gas", "what_changes": "the number of ligands, n", "about": "These values are gathered from the members' own records, and the series may have further members that aren't given here. A pair of members is compared in the methods that have both. The methods disagree on it if two put it in opposite orders, each by more than any stated margin, and it's otherwise too close to tell if one is within that margin. Signs are counted likewise. A percentage is null where the mean size is within the margin. Agreement between methods doesn't show that they're right.", "quantities": [{"quantity": "the reaction's enthalpy at 298 K, in kJ/mol", "methods_and_checks": ["Single points, in Gaussian bases, on PBE0-D3(BJ) structures, with shared vibrational and spin–orbit terms. CCSD(T) is in a triple-zeta basis, with MP2's correction to quadruple zeta. A member may never have been made. The check that follows covers only the members that are marked as within it. On 30 measured transition metals' bond enthalpies (nearly all to F, Cl or methyl, and none of them to Zr or Hf), ωB97M-V is off by a mean of 18 kJ/mol (4.8%), and passes the marks that were set beforehand."], "members": [{"member": "MnF3", "note": "It's within the check.", "ωB97M-V": 308.7, "PBE0-D3(BJ)": 303.6, "r²SCAN-D4": 352.1, "ωB97M(2)": 315.9, "CCSD(T)": 294.3}, {"member": "MnF2", "note": "It's within the check.", "ωB97M-V": 541.0, "PBE0-D3(BJ)": 526.1, "r²SCAN-D4": 538.4, "ωB97M(2)": 532.4, "CCSD(T)": 538.4}, {"member": "MnF", "note": "It's within the check.", "ωB97M-V": 429.9, "PBE0-D3(BJ)": 462.3, "r²SCAN-D4": 502.6, "ωB97M(2)": 450.2, "CCSD(T)": 441.5}], "agreement": {"margin": 4.0, "all methods": {"on_each_member's_sign": {"agree": 3, "disagree": 0}, "on_each_pair's_order": {"agree": 3, "disagree": 0}}, "PBE0-D3(BJ) against ωB97M-V": {"on_each_member's_sign": {"agree": 3, "disagree": 0}, "on_each_pair's_order": {"agree": 3, "disagree": 0}, "mean_difference": 4.13, "mean_absolute_difference_as_percent_of_the_mean_size": 4.1, "mean_absolute_difference_in_changes_between_members_as_percent_of_their_mean_size": 20.4}, "r²SCAN-D4 against ωB97M-V": {"on_each_member's_sign": {"agree": 3, "disagree": 0}, "on_each_pair's_order": {"agree": 3, "disagree": 0}, "mean_difference": 37.8, "mean_absolute_difference_as_percent_of_the_mean_size": 9.3, "mean_absolute_difference_in_changes_between_members_as_percent_of_their_mean_size": 32.4}, "ωB97M(2) against ωB97M-V": {"on_each_member's_sign": {"agree": 3, "disagree": 0}, "on_each_pair's_order": {"agree": 3, "disagree": 0}, "mean_difference": 6.3, "mean_absolute_difference_as_percent_of_the_mean_size": 2.8, "mean_absolute_difference_in_changes_between_members_as_percent_of_their_mean_size": 12.4}, "CCSD(T) against ωB97M-V": {"on_each_member's_sign": {"agree": 3, "disagree": 0}, "on_each_pair's_order": {"agree": 3, "disagree": 0}, "mean_difference": -1.8, "mean_absolute_difference_as_percent_of_the_mean_size": 2.2, "mean_absolute_difference_in_changes_between_members_as_percent_of_their_mean_size": 11.2}}}, {"quantity": "the length of the bond that breaks, in Å", "methods_and_checks": ["Relaxed in PBE0-D3(BJ), in the DFT code. On 33 measured gas-phase bond lengths, PBE0-D3(BJ) is off by a mean of 0.009 Å (0.5%), and passes the marks that were set beforehand."], "members": [{"member": "MnF3", "PBE0-D3(BJ)": 1.742}, {"member": "MnF2", "PBE0-D3(BJ)": 1.787}, {"member": "MnF", "PBE0-D3(BJ)": 1.83}]}]}